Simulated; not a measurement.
{"formula": "Zr2PtAl", "space_group": "Amm2", "property": "optical response and colour of a metal", "method": {"name": "r²SCAN", "program": "dft", "known_error": "In our tests on 21 metals, its reflectance near 633 nm missed the measured one by 4 percentage points in the median, but by 19 to 28 in copper, TiN and AuAl₂, and in an earlier test by 38 in VN."}, "notes": ["The spectrum is that of independent particles, without local fields or spin–orbit coupling. The free electrons' damping isn't calculated, but taken as 0.1 eV. The transitions between bands are smeared by 0.1 eV, and their lifetimes, which would smooth peaks and dips, are left out.", "A reflectance is a flat surface's at normal incidence, and the colour is that of its mirror reflection in daylight. They and ε are means over polarisations. The film is free-standing and has that mean ε, and the sunlight is AM1.5G. The sphere is far smaller than the wavelength, and a value for a range is a mean over photon energy.", "The lowest plasmon is taken as the first energy at which ε₁ rises through zero with an ε₂ under 2, or under 5 if that zero is sharp. The strongest peak of energy loss can lie far higher. Over 8 eV ε₁ often grazes zero, so the plasmon can be many eV wide, and another zero could have counted. Its energy hasn't been tested against measurement."], "structure": {"cell": {"a": 4.204, "b": 3.508, "c": 10.539}, "sites": [["Zr", "2a", 0, 0, 0], ["Zr", "2b", 0.5, 0, 0.3017], ["Pt", "2a", 0, 0, 0.7271], ["Al", "2b", 0.5, 0, 0.5756]], "relaxed_in": "r²SCAN", "starting_structure": "a calculated one from the Alexandria database"}, "values": {"unscreened_plasma_energy_of_free_electrons_eV": 3.68, "least_unscreened_plasma_energy_over_polarisations_eV": 2.97, "polarisation_of_plasmon_and_onset": "along b", "lowest_plasmon_eV": 14.82, "interband_onset_eV": null, "reflectance_percent": {"450 nm": 48, "550 nm": 48, "633 nm": 58, "650 nm": 58}, "permittivity_at_633_nm": {"ε1": -3.6, "ε2": 19}, "interband_ε2": {"0.5 eV": 40, "0.75 eV": 39, "1 eV": 41, "1.25 eV": 27, "1.5 eV": 27, "2 eV": 17, "3 eV": 12, "5 eV": 8.3}, "plasmonic_quality_−ε1/ε2_at_633_nm": 0.19, "colour_CIELAB": {"L*": 76, "a*": 4, "b*": 2, "C*": 5}, "sunlight_absorbed_by_an_opaque_piece_percent": 43, "daylight_through_a_10_nm_film_percent": 28, "width_of_hyperbolic_range_eV": 0.0, "absorption_of_a_small_sphere_in_water_um2_per_um3": {"400 to 700 nm": 16, "700 to 1350 nm": 4.9}, "mean_interband_ε2_from_800_to_2500_nm": 34}, "ground_state": {"method": "r²SCAN", "program": "dft", "energy_above_hull_meV_per_atom": 95, "magnetic_order": "none"}, "notes_on_the_results": {"notes": ["The free electrons' plasma energy is 3.68 eV (3.3 along a, 4.5 along b and 3.0 along c). The plasmon is given for light polarised along b, where the crystal conducts best. That polarisation's ε₁ first rises through zero at 2.18 eV, but with an ε₂ of 14 that is too damped to count as a plasmon. The lowest zero that is sharp, or has little loss, is the plasmon at 14.82 eV.", "Up to 8 eV, the mean ε₂ of the transitions between bands has a local peak of 8.7 at 7.3 eV. For light polarised along b, the ε₂ of the transitions between bands is already over 1 at 0.3 eV, the lowest energy that is looked at, so no onset is given. A clear window, in which it stays under 1 just above the plasmon, is looked for only where the plasmon lies under 5 eV.", "At 633 nm, by axis, ε is 3.5 + 19i along a, −6.2 + 16i along b and −8.2 + 22i along c. Depending on the polarisation, it reflects 51% along a, 59% along b and 63% along c, a contrast of 13 points by the unrounded values.", "The absorption of a small sphere of it in water has no strong, clear peak between 0.5 and 5 eV, but rises to 62 μm² per μm³ by 5 eV. The sphere's plasmon needs ε₁ near −3.5 and a small ε₂.", "From 0.53 eV to 3.71 eV, ε₁ is negative for one polarisation and positive for another, and that is the widest of several such stretches. But to count as hyperbolic it has to be larger in size than ε₂ in both, and no such range is 0.05 eV wide. Within that stretch it comes nearest at 0.70 eV, where ε is 12 + 35i along a, −21 + 45i along b and 19 + 40i along c."]}, "run_times": {"this_property": ["r²SCAN single point with independent-particle optics (4 atoms, 756 k-points, 378-point k-mesh for the optics, 64 bands, k·p interpolation between the k-points): 24 s on 4 vCPUs (AMD EPYC)."]}}